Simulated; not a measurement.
{"formula": "K2SO3", "space_group": "P-3m1", "property": "large polarons", "method": {"name": "r²SCAN, by Fröhlich's model and Feynman's solution of it, from the band masses, the Born charges and the vibrations at Γ", "program": "dft", "known_error": "In our tests on six simple semiconductors and halides, the electrons' coupling lay within 20% of the value that follows from measurements in five (listed by Devreese, arXiv:cond-mat/0004497) and was half of it in CuCl (whose measured phonon we took from memory), and holes, edges of d or f bands and compounds of Pb, Bi or Po weren't tested."}, "notes": ["Masses are in electron masses, at the polar phonons' energy from each band edge, and α is the Fröhlich coupling. The model leaves out short-range forces, which can trap a carrier whatever its α.", "The remaining notes are on the crystal's structure and ground state.", "The gap in r²SCAN is typically 20 to 30% too narrow, by our tests."], "caution": "Some of these results are doubtful; see the notes after them.", "structure": {"cell": {"a": 5.945, "c": 6.953}, "sites": [["K", "1a", 0, 0, 0], ["K", "1b", 0, 0, 0.5], ["K", "2d", "1/3", "2/3", 0.1724], ["S", "2d", "1/3", "2/3", 0.6795], ["O", "6i", 0.1973, 0.8027, 0.7682]], "relaxed_in": "r²SCAN", "starting_structure": "a calculated one from the Materials Project"}, "values": {"electron_frohlich_coupling": 7.97, "electron_polaron_binding_meV": null, "electron_polaron_mass_m_e": null, "hole_frohlich_coupling": 17.3, "hole_polaron_binding_meV": null, "hole_polaron_mass_m_e": null, "mean_longitudinal_polar_phonon_meV": 34}, "ground_state": {"method": "r²SCAN", "program": "dft", "energy_above_hull_meV_per_atom": 86, "magnetic_order": "none"}, "notes_on_the_results": {"notes": ["ε∞ is 2.40 and ε₀ is 6.85, and 1/ε∞ − 1/ε₀, as a mean over directions, is 0.270. The longitudinal polar modes that screen most lie between 16 and 126 meV. One mean stands for them only roughly.", "Electrons, at K: the conductivity mass is 1.9, and α uses ⟨√m⟩² = 1.9. Summed over the polar modes, α is 7.97, and with a mean phonon of 34 meV the length √(ħ/2mω) is 7.7 Å. The polaron is bound by 324 meV, and its mass is 59. The polaron's binding and mass count as no value, since so strongly coupled a carrier may well trap itself and hop, which a large polaron's model doesn't describe.", "Holes, at A: the conductivity mass is 8.0, and α uses ⟨√m⟩² = 9.1. Summed over the polar modes, α is 17.29, and with a mean phonon of 33 meV the length √(ħ/2mω) is 3.5 Å. The polaron is bound by 1150 meV, and its mass is 19000. With the band's anisotropy, the coupling is taken to add to the polaron's mass as α = 19.24 would in a round band. By direction and band, the masses run from about 6.1 to 28 or more, so one mass stands for them only roughly. The polaron's binding and mass count as no value, since so strongly coupled a carrier may well trap itself and hop, which a large polaron's model doesn't describe.", "The lowest vibration at Γ, at 24 cm⁻¹, is too near zero to tell whether the crystal would distort."]}, "run_times": {"this_property": ["r²SCAN DFPT Γ-point phonons, permittivity and Born charges with their ground state (12 atoms, 4×4×4 k-mesh, further k-points of its own for the field's response): 32 s on 4 vCPUs (AMD EPYC 9R45).", "r²SCAN single point with band energies, 4 runs (12 atoms, 4×4×4 k-mesh): from 8 s (bands at 12 k-points) to 17 s (bands at 70 k-points) on 4 vCPUs (AMD EPYC), summing to 50 s.", "Together these used 5.5 vCPU-minutes."]}}